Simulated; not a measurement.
{"material": "In on CdZnTe₂(001)", "family": "semiconductors under one contact", "design": {"semiconductor": "CdZnTe2", "face": "(001)", "contact": "In"}, "name": "In on CdZnTe₂(001)", "semiconductor": "CdZnTe2", "semiconductor_face": "(001)", "contact": "In", "contact_structure": "body-centred tetragonal", "contact_space_group": "I4/mmm", "spin": "none, so any magnetic order is left out", "terminating_element": null, "segregated_element": null, "method": "Periodic cells of alternating semiconductor and contact, each with two interfaces and its own orientation of the contact, which takes the strain. The learned potential PET-MAD chose each cell's endings and arrangement. Our DFT code then relaxed all but the semiconductor's middle in r²SCAN (PAW, 480 eV). A barrier joins r²SCAN's Fermi level to the bulk's HSE06 band edges through the electrostatic potential in that middle, with spin–orbit coupling in the valence edge. It and the interface energy are means of the cell's two interfaces. The interface energy is against the bulk semiconductor and the strained contact, whose strain energy is the learned potential's, at the chemical potentials given, which are in the middle of any range that is left free, and against the pure element for any added atoms. That with no reservoir has each cell at the potentials that favour it least, of those that the two crystals allow with the difference between the two mixed elements held as given. A relaxation has settled once its forces are under 0.12 eV/Å and the next step promises under 0.03 eV, or once they are under 0.35 eV/Å and two steps have gained under 0.03 eV.", "check_against_measurements": {"summary": "The calculated electron barriers were compared with 84 published values, for cleanly laid metals and a few silicides on 16 semiconductors, and their difference between two semiconductors under one contact was 0.42 eV off (root mean square), or 0.38 eV without two partly finished cases. Diamond, SiC, GaN and ZnO were then set aside, as their barriers had been 0.6 to 1.2 eV off in separate checks of changing the contact, and on the other eleven it was 0.30 eV off, against 0.58 eV for predicting none, with barriers that were 0.16 eV too low on average, and nearly 0.4 eV on ZnS, ZnTe and CdTe. The difference between two contacts on one III–V crystal was worse than predicting none, and so was that between two nitrides or other such compounds on Si or Ge. On Ge, counting a later comparison, six of the seven contacts that were calculated under 0.35 eV measure 0.49 to 0.60. The ordered alloys, InAs, GaSb, AlSb, AlP, BP, BAs, BeTe, CdSe, the polar faces of CdS, compound contacts on any of these but Si and Ge, hole barriers, interface energies and the effect of changing the face are unchecked.", "properties": {"electron barrier": {"bar": "missed, with an error in a change of 0.42 eV, against a bar of 0.40 and 1.50 for predicting no change, once two partly finished cases are counted", "least_change_taken_as_resolved": "0.45 eV"}}, "failed": {"a barrier's change between two contacts on one III–V crystal": "an error in a change of 0.22 eV, against a bar of 0.40 and 0.17 for predicting no change", "a barrier's change between two nitrides or other such compounds on Si or Ge": "an error in a change of 0.36 eV, against a bar of 0.40 and 0.26 for predicting no change"}}, "notes": ["every interface is clean and at 0 K; the search lets the outer 3 to 4 Å of each crystal mix, which for a reactive metal can take up most or all of the contact, as that may be only 11 Å thick", "the search is short and can miss the lowest arrangement, and the barriers have no image lowering or band bending", "the k-mesh is shifted to leave out the zone's centre, so states at a band's very edge aren't sampled; a negative barrier means that the Fermi level lies in the band, and its size is rough", "VASP supplied the band edges' small steps from the k-mesh to the true extrema, and the spin–orbit shift", "the two mixed elements' chemical potentials differ as the energies of formation of CdTe and ZnTe do, or as nearly as the contact allows", "CdZnTe₂ is an ordered crystal, which stands for the alloy with equal parts", "a parent compound's calculated gap is 0.2 to 0.4 eV too narrow, so this crystal's is probably narrower than the real alloy's"], "caution": "Some of these results are doubtful; see the notes after them.", "electron_barrier_eV": 0.53, "hole_barrier_eV": 0.95, "hse06_band_gap_eV": 1.48, "interface_energy_J_per_m2": 0.14, "interface_energy_with_no_reservoir_J_per_m2": 0.53, "values_are": "means over the cells", "cells_without_a_result": 0, "barrier_standard_error_eV": 0.1, "barrier_standard_error_is": "from the 0.14 eV by which such a contact's cells usually scatter", "chemical_potentials_against_the_elements_eV": {"Cd": -0.56, "Zn": -0.56, "Te": -0.56, "In": 0.0}, "cells": [{"contact_face": "(101)", "contact_strains_percent": [6.0, -2.6], "area_angstrom2": 39.9, "formula": "Cd8In23Te20Zn8", "electron_barrier_eV": 0.61, "hole_barrier_eV": 0.87, "interface_energy_J_per_m2": 0.13, "rough_electron_barriers_at_the_semiconductors_upper_and_lower_faces_from_the_field_in_its_middle_eV": [0.66, 0.55], "k_mesh": [4, 4, 1], "largest_force_eV_per_angstrom": 0.077, "relaxation_settled": true, "thickest_mixed_layer_angstrom": 2.6, "contact_atoms": 23, "contact_atoms_over_3.6_angstrom_from_the_semiconductors": 13, "structure_from_the_learned_potential": {"lattice_angstrom": [[4.468, 4.468, 0.0], [-4.468, 4.468, 0.0], [-1.087, -1.725, 45.483]], "species": ["In", "In", "In", "In", "In", "In", "Te", "In", "In", "In", "Te", "Te", "Cd", "Cd", "Te", "Te", "Zn", "Zn", "Te", "Te", "Cd", "Cd", "Te", "Te", "Zn", "Zn", "Te", "Te", "Cd", "Cd", "Te", "Te", "Zn", "Zn", "Te", "Te", "Cd", "Cd", "Te", "Te", "Zn", "Zn", "Te", "Te", "In", "In", "Te", "In", "In", "In", "In", "In", "In", "In", "In", "In", "In", "In", "In"], "cartesian_positions_angstrom": [[2.431, 6.724, -20.02], [-1.212, 5.379, -19.852], [1.008, 3.123, -19.73], [0.126, 8.891, -19.803], [0.098, 4.538, -17.131], [-2.503, 6.276, -17.077], [2.248, 6.52, -17.078], [-0.174, 8.25, -16.945], [0.029, 0.806, -14.536], [-0.016, 3.652, -14.42], [2.239, 4.503, -12.775], [-2.239, 4.477, -12.746], [-2.154, 6.737, -11.04], [2.164, 6.711, -11.009], [0.01, 2.235, -9.356], [-0.005, 6.705, -9.248], [0.002, 0.034, -7.829], [0.0, 4.436, -7.83], [2.234, 4.468, -6.376], [-2.234, 4.468, -6.376], [2.234, 2.234, -4.653], [2.234, 6.702, -4.653], [0.0, 6.702, -2.929], [0.0, 2.234, -2.929], [0.0, 0.0, -1.464], [0.0, 4.468, -1.464], [2.234, 4.468, 0.0], [-2.234, 4.468, 0.0], [2.234, 2.234, 1.724], [2.234, 6.702, 1.724], [0.0, 6.702, 3.447], [0.0, 2.234, 3.447], [0.0, 0.0, 4.912], [0.0, 4.468, 4.912], [2.234, 4.468, 6.376], [-2.234, 4.468, 6.376], [2.289, 2.23, 8.086], [2.193, 6.705, 8.092], [0.008, 2.218, 9.76], [0.0, 6.7, 9.888], [-0.045, 0.069, 11.292], [0.024, 4.381, 11.263], [-2.228, 4.468, 12.692], [2.209, 4.473, 12.813], [-1.44, 6.633, 14.578], [1.697, 6.8, 14.62], [0.105, 2.02, 15.592], [-1.706, 6.139, 17.67], [1.43, 7.172, 17.593], [3.621, 4.753, 17.859], [0.55, 4.091, 17.698], [-3.177, 4.987, 20.239], [2.106, 3.689, 20.608], [-1.024, 2.698, 19.965], [0.09, 6.133, 20.547], [0.15, 8.344, 22.933], [1.299, 2.608, 23.339], [2.584, 6.257, 22.766], [-0.894, 4.901, 23.216]]}, "structure_relaxed_in_r2scan": {"lattice_angstrom": [[4.468, 4.468, 0.0], [-4.468, 4.468, 0.0], [-1.006, -1.959, 45.13]], "species": ["In", "In", "In", "In", "In", "In", "Te", "In", "In", "In", "Te", "Te", "Cd", "Cd", "Te", "Te", "Zn", "Zn", "Te", "Te", "Cd", "Cd", "Te", "Te", "Zn", "Zn", "Te", "Te", "Cd", "Cd", "Te", "Te", "Zn", "Zn", "Te", "Te", "Cd", "Cd", "Te", "Te", "Zn", "Zn", "Te", "Te", "In", "In", "Te", "In", "In", "In", "In", "In", "In", "In", "In", "In", "In", "In", "In"], "cartesian_positions_angstrom": [[2.472, 6.8, -19.849], [-1.297, 5.473, -20.032], [0.902, 3.159, -19.838], [0.143, 8.957, -19.744], [-0.152, 4.42, -17.278], [-2.405, 6.464, -17.393], [2.07, 6.388, -16.963], [-0.13, 8.384, -16.903], [0.051, 0.815, -14.395], [-0.035, 3.66, -14.501], [2.228, 4.436, -12.779], [-2.195, 4.421, -12.71], [-2.148, 6.692, -11.027], [2.184, 6.635, -11.01], [0.018, 2.217, -9.343], [0.011, 6.691, -9.245], [0.004, 0.022, -7.835], [-0.002, 4.426, -7.839], [2.234, 4.468, -6.376], [-2.234, 4.468, -6.376], [2.234, 2.234, -4.653], [2.234, 6.702, -4.653], [0.0, 6.702, -2.929], [0.0, 2.234, -2.929], [0.0, 0.0, -1.464], [0.0, 4.468, -1.464], [2.234, 4.468, 0.0], [-2.234, 4.468, 0.0], [2.234, 2.234, 1.724], [2.234, 6.702, 1.724], [0.0, 6.702, 3.447], [0.0, 2.234, 3.447], [0.0, 0.0, 4.912], [0.0, 4.468, 4.912], [2.234, 4.468, 6.376], [-2.234, 4.468, 6.376], [2.253, 2.231, 8.104], [2.162, 6.703, 8.115], [-0.023, 2.21, 9.779], [-0.039, 6.682, 9.894], [-0.065, 0.054, 11.314], [-0.046, 4.365, 11.306], [-2.288, 4.4, 12.761], [2.172, 4.462, 12.807], [-1.516, 6.633, 14.58], [1.635, 6.689, 14.693], [0.117, 2.124, 15.581], [-1.802, 6.116, 17.95], [1.547, 7.378, 17.631], [3.638, 4.668, 17.747], [0.619, 4.298, 17.514], [-2.718, 4.862, 20.678], [1.956, 3.884, 20.456], [-0.73, 2.441, 19.725], [0.21, 6.457, 20.327], [-0.249, 8.43, 22.668], [1.436, 2.513, 23.129], [2.443, 6.449, 22.467], [-0.525, 4.938, 22.976]]}}, {"contact_face": "(001)", "contact_strains_percent": [-2.6, -2.6], "area_angstrom2": 39.9, "formula": "Cd8In23Te19Zn8", "electron_barrier_eV": 0.45, "hole_barrier_eV": 1.03, "interface_energy_J_per_m2": 0.14, "rough_electron_barriers_at_the_semiconductors_upper_and_lower_faces_from_the_field_in_its_middle_eV": [0.35, 0.55], "k_mesh": [4, 4, 1], "largest_force_eV_per_angstrom": 0.05, "relaxation_settled": true, "thickest_mixed_layer_angstrom": 1.4, "contact_atoms": 23, "contact_atoms_over_3.6_angstrom_from_the_semiconductors": 17, "structure_from_the_learned_potential": {"lattice_angstrom": [[4.468, 4.468, 0.0], [-4.468, 4.468, 0.0], [-1.452, 2.117, 44.696]], "species": ["In", "In", "In", "In", "In", "In", "In", "Te", "Te", "Cd", "Cd", "Te", "Te", "Zn", "Zn", "Te", "Te", "Cd", "Cd", "Te", "Te", "Zn", "Zn", "Te", "Te", "Cd", "Cd", "Te", "Te", "Zn", "Zn", "Te", "Te", "Cd", "Cd", "Te", "Te", "Zn", "Zn", "Te", "Te", "In", "In", "Te", "In", "In", "In", "In", "In", "In", "In", "In", "In", "In", "In", "In", "In", "In"], "cartesian_positions_angstrom": [[-0.05, 8.767, -17.634], [-0.039, 4.617, -17.586], [-2.239, 2.227, -17.62], [-2.31, 6.684, -17.668], [-0.018, 2.209, -15.479], [0.01, 8.178, -14.603], [0.01, 5.164, -14.568], [-2.241, 4.477, -12.768], [2.251, 4.473, -12.766], [-2.154, 2.244, -11.024], [2.16, 2.243, -11.018], [0.003, 6.702, -9.361], [-0.001, 2.234, -9.248], [0.001, -0.035, -7.831], [0.001, 4.502, -7.83], [2.234, 4.468, -6.376], [-2.234, 4.468, -6.376], [2.234, 2.234, -4.653], [2.234, 6.702, -4.653], [0.0, 6.702, -2.929], [0.0, 2.234, -2.929], [0.0, 0.0, -1.464], [0.0, 4.468, -1.464], [2.234, 4.468, 0.0], [-2.234, 4.468, 0.0], [2.234, 2.234, 1.724], [2.234, 6.702, 1.724], [0.0, 6.702, 3.447], [0.0, 2.234, 3.447], [0.0, 0.0, 4.912], [0.0, 4.468, 4.912], [2.234, 4.468, 6.376], [-2.234, 4.468, 6.376], [2.248, 2.234, 8.074], [2.229, 6.703, 8.077], [0.005, 2.249, 9.808], [-0.001, 6.662, 9.838], [4.459, 4.472, 11.202], [0.005, 4.435, 11.32], [-2.298, 4.451, 12.734], [2.292, 4.506, 12.743], [-2.006, 6.732, 14.585], [1.974, 6.761, 14.73], [0.032, 2.89, 16.0], [-0.119, 5.915, 16.555], [-3.976, 4.494, 17.064], [-1.643, 4.455, 19.076], [2.888, 4.344, 19.321], [0.572, 2.303, 19.397], [0.736, 6.509, 19.383], [-1.493, 2.202, 21.956], [-3.804, 4.312, 21.802], [0.737, 4.398, 21.939], [-1.562, 6.497, 21.794], [0.721, 6.609, 24.544], [2.946, 4.313, 24.37], [-1.496, 4.361, 24.587], [0.722, 2.07, 24.553]]}, "structure_relaxed_in_r2scan": {"lattice_angstrom": [[4.468, 4.468, 0.0], [-4.468, 4.468, 0.0], [-1.001, 2.685, 44.574]], "species": ["In", "In", "In", "In", "In", "In", "In", "Te", "Te", "Cd", "Cd", "Te", "Te", "Zn", "Zn", "Te", "Te", "Cd", "Cd", "Te", "Te", "Zn", "Zn", "Te", "Te", "Cd", "Cd", "Te", "Te", "Zn", "Zn", "Te", "Te", "Cd", "Cd", "Te", "Te", "Zn", "Zn", "Te", "Te", "In", "In", "Te", "In", "In", "In", "In", "In", "In", "In", "In", "In", "In", "In", "In", "In", "In"], "cartesian_positions_angstrom": [[0.064, 8.858, -17.702], [-0.024, 4.616, -17.656], [-2.156, 2.239, -17.734], [-2.229, 6.747, -17.731], [0.027, 2.257, -15.468], [0.043, 8.224, -14.59], [-0.001, 5.218, -14.572], [-2.214, 4.484, -12.739], [2.25, 4.485, -12.767], [-2.154, 2.237, -11.017], [2.167, 2.261, -11.019], [0.006, 6.708, -9.339], [0.007, 2.239, -9.234], [0.002, -0.032, -7.837], [-0.0, 4.508, -7.838], [2.234, 4.468, -6.376], [-2.234, 4.468, -6.376], [2.234, 2.234, -4.653], [2.234, 6.702, -4.653], [0.0, 6.702, -2.929], [0.0, 2.234, -2.929], [0.0, 0.0, -1.464], [0.0, 4.468, -1.464], [2.234, 4.468, 0.0], [-2.234, 4.468, 0.0], [2.234, 2.234, 1.724], [2.234, 6.702, 1.724], [0.0, 6.702, 3.447], [0.0, 2.234, 3.447], [0.0, 0.0, 4.912], [0.0, 4.468, 4.912], [2.234, 4.468, 6.376], [-2.234, 4.468, 6.376], [2.264, 2.234, 8.091], [2.243, 6.7, 8.087], [0.018, 2.215, 9.8], [0.024, 6.622, 9.823], [4.508, 4.426, 11.187], [0.03, 4.394, 11.337], [-2.273, 4.42, 12.732], [2.344, 4.387, 12.713], [-2.009, 6.66, 14.66], [2.071, 6.637, 14.611], [0.021, 2.955, 15.973], [0.056, 5.941, 16.478], [-4.236, 4.504, 17.297], [-1.966, 4.153, 19.399], [2.492, 4.15, 19.362], [0.29, 2.037, 19.597], [0.307, 6.273, 19.424], [-1.99, 1.821, 21.739], [-4.174, 4.092, 21.735], [0.277, 4.141, 21.841], [-1.927, 6.353, 21.772], [1.26, 7.151, 24.554], [3.533, 4.925, 24.521], [-0.998, 4.936, 24.592], [1.287, 2.719, 24.588]]}}], "notes_on_the_results": {"notes": ["in cells 1 and 2 the two interfaces together are rich in the semiconductor's anions, as the search could choose among a face's endings and add atoms; a real contact with fewer to draw on could have another barrier", "in 1 of its 2 cells the two crystals have mixed, so the interface isn't abrupt: the barrier there is that of the mixed layer found, and not of the contact's own crystal and face, and the interface energy includes the heat of that reaction, as far as this thin cell and short search let it go", "the search could add or remove atoms at the chemical potentials given, as if from a reservoir, and the interface energy includes what that gained; had the two crystals been their only source, with pure elements left over or the alloy's proportions shifted, the same cells would give 0.53 J/m², or less if those elements reacted in turn", "the learned potential has this contact's own cell up to 4% from r²SCAN's, so its choice of cells, and the strain energy that the interface energy rests on, are less sure", "along (001) this ordered alloy is a stack of pure planes, and the search tried only three of each face's four endings, so which parent compound's layer meets the contact, and a surplus of up to a plane, may come from that limit or from only a slight preference"]}, "run_times": ["structure search with the learned potential PET-MAD, 2 runs (58 to 59 atoms): 348 to 436 s each on 16 vCPUs (AMD EPYC).", "r²SCAN relaxation in our DFT code, 2 runs (58 to 59 atoms): 94 to 123 s each on 16 vCPUs (AMD EPYC).", "r²SCAN single point in our DFT code (59 atoms): 110 s on 16 vCPUs (AMD EPYC).", "r²SCAN single point in our DFT code (58 atoms): 65 s on 16 vCPUs (Intel Xeon)."]}